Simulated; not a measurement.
{"subject": "Diffusion of one Pt adatom on Mo(110) under 3% of biaxial tension", "series": ["Adatoms on Mo(110) under 3% of biaxial tension, in which the adatom changes", "Pt adatoms on Mo(110), under strain, in which the biaxial strain changes"], "substrate": "The cell has Mo₆₄ and one adatom, in 11.22 × 11.22 Å at 109°, and is 22.2 Å high. It was cut from the bcc crystal (a = 3.143 Å in r²SCAN+rVV10), with close-packed rows along x, and its lowest 32 atoms are held. The clean slab was relaxed in each semilocal method, also from one random shake, which found nothing lower by over 0.02 eV. No other reconstruction was tried, whatever the real face does.", "method": {"r²SCAN+rVV10": "Plane-wave PAW in the DFT code, with a cutoff of 570 eV (the middle of a smooth one), 3 × 3 k-points centred on Γ, Gaussian smearing of 0.15 eV extrapolated to zero, and a dipole correction. Sites and saddles were run without spin, unless a test of each found a lower magnetic state. Each site and saddle is converged to 0.03 eV/Å on DFT's own forces, and each saddle's DFT curvature along its path is negative or nearly zero, unless a doubt says otherwise. Forces had an SCF tolerance of 1e-6 eV an atom, which is looser than the default. Each energy had the default, and the program's search for lower electronic states.", "PBEsol": "Converged in the same way at its own lattice constant (-0.4%), with a cutoff of 420 eV. Its points began at r²SCAN+rVV10's, and it had no search of its own for other sites or paths.", "RPBE": "Converged in the same way at its own lattice constant (+1.0%), with a cutoff of 420 eV. Its points began at r²SCAN+rVV10's, and it had no search of its own for other sites or paths.", "search": "The learned potential PET-MAD-S v1.6.0 and then PET-OMat-S v1.0.0, corrected to this case's 9 r²SCAN+rVV10 points, proposed the structures. From 6 unlike places it found 1 site and traced 2 paths between sites, and 1 exchange with one surface atom, of which DFT followed the lowest if it came within about 0.6 eV of the hops. Every energy here is DFT's, but which sites a saddle joins, and the stability of each point in other directions, rest on that corrected potential. An exchange that DFT didn't follow can still end far below the adatom's lowest site.", "left_out": "The energies have no zero-point or thermal part, and no spin–orbit coupling. The cell is neutral, and the surface has no defects but those named."}, "known_errors": ["No measurement on a strained, capped, alloyed or partly covered metal was compared. Against 87 measured barriers on flat faces, mostly of metals, r²SCAN+rVV10's median error is 26% (0.08 eV), more often too high than too low, which misses our mark of 20%. Between cases that share an adatom or a substrate and differ by over 0.1 eV, it has the right order in 169 of 186 pairs, with a mean error of 47% of the mean difference. The measurements have errors too, and those of different laboratories sometimes differ severalfold. On the 67 that all three have, the median errors are 25% in r²SCAN+rVV10, 26% in PBEsol and 19% in RPBE.", "Against 26 measured adsorption energies of metal atoms, nearly all on metals, r²SCAN+rVV10's median error is 26% (0.53 eV; always guessing the measured median gives 15%), and it binds too strongly in 21. That misses our mark of 10%.", "A harder search from other starts, begun on another potential, was made for 24 random cases of this sort. It changed none of 31 barriers by over 0.03 eV, and 2 more had a value in only one of the searches. Rearranged structures are only met by chance, and it met one over 0.1 eV below the usual search's lowest in 1 of those cases. In one its lowest site was 1.6 eV (20%) higher.", "In 15 random cases on flat metals, two more layers with a finer k-mesh and more vacuum changed barriers by a mean of 0.01 eV (2% of their mean size) and at most 0.03 eV, and adsorption energies by a mean of 0.04 eV (1% or less of their mean size) and at most 0.14 eV. In 1 case the larger cell gave no barrier. In one more the two cells' lowest sites were unlike structures, 2.8 eV apart.", "In 11 random cases on flat metals, a wider cell changed barriers by a mean of 0.01 eV (3% of their mean size) and at most 0.07 eV, and adsorption energies by a mean of 0.04 eV (1% of their mean size) and at most 0.11 eV. In one more the two cells' lowest sites were unlike structures, 1.1 eV apart."], "meanings": "An adsorption energy is from the clean slab and the free atom, and is negative where the atom binds. A barrier for hopping is the highest saddle on the lowest route that was found from the adatom's lowest site to a copy of it, less that site's energy. A structure counts as rearranged, and not as a site, if an atom of the slab has left its place, or if the adatom lies over 2 Å below where it would touch the slab from above (by covalent radii).", "energies_eV": {"barrier for hopping, in the easiest direction": {"r²SCAN+rVV10": 0.553, "PBEsol": 0.568, "RPBE": 0.471}, "adsorption energy": {"r²SCAN+rVV10": -6.738, "PBEsol": -6.978, "RPBE": -5.745}}, "agreement_between_methods": ["The barrier for hopping spans 0.097 eV among these 3 methods, or 18% of their mean size.", "The adsorption energy spans 1.233 eV among these 3 methods, or 19% of their mean size.", "They agree on the sign of each energy that more than one of them gives."], "rates_per_second": {"about": "At 25, 100, 250 and 400 °C, for crossing one copy of that saddle from the site that its barrier counts from, by transition-state theory with no tunnelling or recrossing. Every method takes r²SCAN+rVV10's prefactors, which treat the adatom alone, on a held slab, as a quantum harmonic oscillator. The prefactors haven't been checked against measurements, and an error of 0.1 eV in a barrier changes a rate 49-fold at 25 °C and 5.6-fold at 400 °C.", "hopping, in the easiest direction": {"prefactor": "9.1e11, 9.1e11, 9.1e11, 9.1e11 (from vibrations of 1.0, 2.6 and 4.0 THz at the site, and 2.6 and 4.3 THz across the saddle)", "r²SCAN+rVV10": "4.1e2, 3.1e4, 4.3e6, 6.6e7", "PBEsol": "2.3e2, 1.9e4, 3.1e6, 5.1e7", "RPBE": "9.9e3, 4.0e5, 2.6e7, 2.7e8", "fastest_over_slowest": "44, 20, 8.6, 5.3"}}, "routes_in_r²SCAN+rVV10": {"barrier for hopping, in the easiest direction": "Routes of this height span the whole plane. On the corrected potential one of them has 1 move, of 2.8 Å, and advances by (0.9, -2.6) Å."}, "sites_and_saddles_in_r²SCAN+rVV10": {"lowest site": {"place": "a long bridge (the lattice's own site)", "nearest_neighbours_A": "2 Mo at 2.52, 2 Mo at 2.87", "height_over_the_clean_slab's_outermost_atom_A": 1.81, "most_displaced_atom_of_the_slab": "Mo, by 0.17 Å", "adatom's_Bader_charge_e": -0.85, "adatom's_Hirshfeld_moment_muB": 0.0, "change_in_the_work_function_eV": -0.05, "atoms_around_the_adatom_A": "Pt 0.00 0.00 0.00; Mo 1.03 1.45 -1.78; Mo -1.03 -1.46 -1.78; Mo -1.85 1.31 -1.76; Mo 1.85 -1.31 -1.76; Mo 0.00 0.00 -3.86"}, "saddle of the hop": {"energy_over_the_lowest_site_eV": 0.553, "place": "a short bridge", "nearest_neighbours_A": "2 Mo at 2.46", "height_over_the_clean_slab's_outermost_atom_A": 1.9, "most_displaced_atom_of_the_slab": "Mo, by 0.17 Å", "adatom's_Bader_charge_e": -0.81, "adatom's_Hirshfeld_moment_muB": 0.0, "change_in_the_work_function_eV": -0.02, "adatom's_rough_share_of_the_motion_along_the_path": 0.94, "atoms_around_the_adatom_A": "Pt 0.00 0.00 0.00; Mo -1.57 0.01 -1.90; Mo 1.57 -0.01 -1.90; Mo -0.45 -2.64 -1.86; Mo 0.45 2.64 -1.86; Mo 2.34 -2.64 -1.88; Mo -2.34 2.64 -1.88; Mo 0.46 -1.32 -3.95; Mo -0.46 1.33 -3.95"}}, "clean_surface": {"work_function_eV": {"r²SCAN+rVV10": 4.62, "PBEsol": 4.6, "RPBE": 4.31}, "top_layer's_d_band_centre_from_the_Fermi_level_eV": {"r²SCAN+rVV10": {"Mo": -0.19}}}, "free_atom": {"moment_muB": {"r²SCAN+rVV10": 2.0, "PBEsol": 2.0, "RPBE": 2.0}, "has_fractional_occupations_in": ["PBEsol"]}, "run_times": ["r²SCAN+rVV10 relaxation of a bulk metal in the DFT code (1 atoms): 9 s on 8 vCPUs (AMD EPYC).", "r²SCAN+rVV10 relaxation of a clean slab (64 atoms): 474 s on 16 vCPUs (AMD EPYC).", "search for sites and paths on the learned potential PET-MAD-S v1.6.0 (65 atoms): 219 s on 8 vCPUs (AMD EPYC).", "r²SCAN+rVV10 single points that steer the search in the DFT code, 3 runs (65 atoms): 145 to 376 s each on 16 vCPUs (AMD EPYC, Intel Xeon, Intel Xeon 6975P-C).", "search for sites and paths on the learned potential PET-OMat-S v1.0.0, corrected to the DFT points so far, 2 runs (65 atoms): 91 to 168 s each on 8 vCPUs (AMD EPYC, Intel Xeon).", "r²SCAN+rVV10 points that settle a minimum, and its search for lower states, in the DFT code (65 atoms): 925 s on 16 vCPUs (Intel Xeon).", "r²SCAN+rVV10 points that settle a saddle, and its search for lower states, in the DFT code (65 atoms): 2,893 s on 16 vCPUs (Intel Xeon).", "r²SCAN+rVV10 single point of a clean slab, with the search for lower states, in the DFT code (64 atoms): 708 s on 16 vCPUs (AMD EPYC).", "r²SCAN+rVV10 states of a free atom in the DFT code (1 atoms): 323 s on 8 vCPUs (AMD EPYC).", "r²SCAN+rVV10 single points for the adatom's vibrations in the DFT code, 2 runs (65 atoms): 543 to 675 s each on 16 vCPUs (Intel Xeon, Intel Xeon 6975P-C).", "PBEsol relaxation of a bulk metal in the DFT code (1 atoms): 7 s on 8 vCPUs (AMD EPYC).", "PBEsol relaxation of a clean slab, 2 runs (64 atoms): 24 to 215 s each on 16 vCPUs (AMD EPYC).", "PBEsol single point of a clean slab, with the search for lower states, in the DFT code (64 atoms): 201 s on 16 vCPUs (AMD EPYC).", "PBEsol states of a free atom in the DFT code (1 atoms): 16 s on 8 vCPUs (AMD EPYC).", "PBEsol points that settle a minimum, and its search for lower states, in the DFT code (65 atoms): 290 s on 16 vCPUs (Intel Xeon).", "PBEsol points that settle a saddle, and its search for lower states, in the DFT code (65 atoms): 354 s on 16 vCPUs (Intel Xeon).", "RPBE relaxation of a bulk metal in the DFT code (1 atoms): 7 s on 8 vCPUs (AMD EPYC).", "RPBE relaxation of a clean slab, 2 runs (64 atoms): 21 to 358 s each on 16 vCPUs (AMD EPYC).", "RPBE single point of a clean slab, with the search for lower states, in the DFT code (64 atoms): 297 s on 16 vCPUs (AMD EPYC).", "RPBE states of a free atom in the DFT code (1 atoms): 24 s on 8 vCPUs (AMD EPYC).", "RPBE points that settle a minimum, and its search for lower states, in the DFT code (65 atoms): 300 s on 16 vCPUs (AMD EPYC).", "RPBE points that settle a saddle, and its search for lower states, in the DFT code (65 atoms): 481 s on 16 vCPUs (AMD EPYC)."]}